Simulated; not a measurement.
{"material": "amorphous SiO₂/largely crystalline HfO₂ with an oxide layer of 75% Gd and 25% Li", "family": "dipole layers between amorphous silica and largely crystalline hafnia", "design": {"dopant": "Gd", "codopant": "Li", "share": 25}, "added_cations_1e14_per_cm2": {"Gd": 5.44, "Li": 1.81}, "method": "Learned potentials made this structure. NEP89 quenched the two films, and PET-MAD relaxed them, and then, with every mass set to 25 u, melted the middle of the stack at 5000 K, held it at 3200 K for 4.5 ps, cooled it to 1400 K in 9 ps and then to 100 K, and relaxed it. r²SCAN in VASP at 420 eV (PAW, Γ point, dipole correction) then relaxed it for up to 12 steps, towards 0.12 eV/Å. Atoms tagged 0 stayed where the potentials put them, and those tagged 2 moved as one body. A threshold shift is the vacuum step of a blank, which is the same stack with a layer of HfO₂, less this stack's. The learned potential is poor for open 4f shells, so it melted Y in place of Gd, and only the DFT relaxation tells the two apart. There Gd is trivalent, with its 4f electrons held in the core, so their levels are left out of the gap. Our DFT code has no PAW file of Eu, Gd or Yb with 4f in the core, so VASP calculated these cells. The undoped ones are our DFT code's.", "check_against_measurements": "This method missed its check: for six elements, differences between mean shifts were 0.32 V off, where 0.25 was allowed and predicting no change gives 0.44. That supports a large change's direction, and not its size. The other quantities are unchecked. Measured with Gd alone, in other stacks: about −0.35 V from a cap of unknown dose, though +0.11 V without the gate's silicon overlayer (Caraveo-Frescas et al., Applied Physics Letters, 2012). No measured shift was compared for Li.", "limits": "There is no silicon channel, gate metal or fixed charge, and the layer was put at the interface by hand. The potentials have no explicit long-range electrostatics. PET-MAD's energies favour large dipoles more than r²SCAN's do, so it probably exaggerates differences between layers. The slab's free faces can set its gap. The melt's height is fixed by an assumed volume for each oxide, which the added thickness mostly repeats.", "note": "This is one small glass. Its step scatters from glass to glass by 0.6 to 1.2 V, depending on the layer, so only the mean of many is a prediction. A state's shares are of its weight inside VASP's PAW spheres, and another division would give other shares.", "zero_of_the_shifts": "The blank only adds HfO₂ to HfO₂, which should shift nothing, yet its vacuum step lies 0.26 ± 0.05 V from that of the stack with no layer, for an unknown cause. So the zero of these shifts is unsure by about that much, and those from the blank were mostly more negative than the measured ones.", "threshold_shift_of_all_cells_V": {"mean": -0.629, "standard_error": 0.085, "cells": 126, "mean_from_the_stack_with_no_layer": -0.366}, "r2SCAN": {"vacuum_step_hafnia_less_silica_eV": -1.548, "slab_gap_eV": 3.594, "highest_filled_state_shares": {"Si": 0.02, "O": 0.95, "Hf": 0.0, "Gd": 0.01, "Li": 0.01}, "lowest_empty_state_shares": {"Si": 0.0, "O": 0.15, "Hf": 0.85, "Gd": 0.0, "Li": 0.0}, "threshold_shift_V": 0.301, "largest_force_left_eV_per_angstrom": 0.165, "dopants": {"Gd": {"effective_coordination_number": 5.01, "oxygen_bond_angstrom": 2.284, "share_of_its_oxygens_on_Si": 0.5, "share_of_its_oxygens_on_Hf": 0.55}, "Li": {"effective_coordination_number": 2.15, "oxygen_bond_angstrom": 1.88, "share_of_its_oxygens_on_Si": 0.8, "share_of_its_oxygens_on_Hf": 0.2}}, "Si_O_Si_bridges": 43, "oxygens_on_one_Si": 11, "O_O_bonds": 0}, "structure_from_the_learned_potentials": {"cell_angstrom": [10.5, 10.5, 29.0], "elements": "Si O O O O O O Si O Si O O Si O Si Si O O O O O O O Si O Si Si Si O Si O O Si O Si O O O Si Si O O O O O O Si Si O O O O O O Si Si O O O O O Si Si O O O O Si O Si O Si Hf O O Hf O O Hf Hf Hf O O Hf O O Hf O O O O O O Hf Hf O O Hf O O O O O O O O Hf O O Hf O O Hf Hf O O Hf O O O O O O Hf O Hf O O O Hf O O O Hf Hf Hf Hf O O O O O Hf Hf Gd O Gd O Li O O Li O O O O O Gd Gd Gd O Gd", "tags": "111010101010111010011001010101100011111010010110000111001101001101000001211112221112221121212212111211121112221221221211222121111212212121212222111111111111111111", "positions_angstrom": [[8.335, 5.392, 15.229], [2.333, 10.292, 11.348], [4.456, 4.595, 16.524], [4.388, 4.452, 6.376], [2.489, 7.86, 12.178], [7.135, 4.186, 6.308], [0.211, 4.053, 12.015], [8.097, 5.47, 6.684], [6.182, 2.935, 12.333], [2.338, 1.19, 6.12], [6.28, 1.388, 10.107], [5.652, 2.505, 7.753], [5.841, 7.57, 9.965], [7.09, 6.547, 10.137], [10.276, 5.446, 12.866], [0.326, 8.301, 8.745], [8.101, 8.418, 12.205], [5.387, 7.601, 8.353], [7.51, 8.94, 7.286], [6.949, 0.327, 12.408], [2.761, 7.761, 15.82], [2.685, 3.723, 8.088], [7.8, 0.941, 7.877], [1.617, 3.52, 11.353], [9.202, 10.196, 5.731], [6.062, 1.494, 11.718], [0.176, 9.542, 6.062], [5.781, 5.502, 16.394], [9.549, 5.746, 5.983], [3.106, 1.162, 11.342], [9.894, 6.505, 11.704], [5.148, 8.707, 6.091], [6.307, 1.23, 8.525], [0.181, 9.492, 7.677], [1.614, 8.879, 11.297], [8.618, 6.807, 15.979], [9.52, 8.242, 9.749], [4.648, 6.874, 10.932], [7.384, 5.089, 9.437], [5.132, 10.328, 6.348], [8.926, 5.159, 13.733], [1.743, 5.409, 6.148], [5.978, 4.854, 8.589], [4.247, 6.413, 13.473], [0.517, 6.892, 7.955], [3.377, 1.73, 9.85], [4.059, 7.53, 12.327], [0.481, 6.482, 6.381], [0.49, 7.967, 5.595], [2.345, 2.781, 5.662], [3.814, 0.568, 5.802], [6.173, 8.931, 10.765], [1.594, 8.473, 9.732], [2.853, 4.475, 11.187], [2.765, 4.144, 6.518], [6.256, 7.944, 7.023], [7.858, 4.0, 10.436], [6.686, 5.256, 15.078], [8.501, 5.274, 8.259], [4.485, 1.059, 12.135], [6.557, 0.323, 5.685], [7.849, 10.387, 6.616], [6.622, 9.191, 12.491], [0.14, 8.976, 11.956], [1.267, 0.123, 5.49], [1.077, 2.82, 9.906], [5.297, 0.058, 7.973], [2.272, 2.344, 8.833], [1.971, 1.234, 7.703], [5.749, 4.013, 7.199], [7.004, 6.656, 6.404], [9.407, 8.023, 11.378], [10.165, 2.134, 23.074], [4.808, 0.372, 19.607], [7.277, 3.923, 19.861], [0.7, 5.651, 19.374], [10.018, 9.045, 17.506], [3.767, 3.883, 23.501], [2.324, 7.382, 21.979], [4.915, 5.631, 23.067], [3.114, 3.661, 17.848], [7.396, 9.187, 17.785], [4.744, 7.232, 19.326], [10.163, 5.634, 23.083], [6.165, 5.632, 21.482], [6.207, 0.381, 23.449], [0.667, 2.105, 19.431], [2.048, 3.833, 19.705], [9.015, 7.385, 23.51], [8.958, 0.678, 15.965], [9.018, 0.39, 23.509], [2.08, 0.35, 19.87], [9.016, 3.882, 23.505], [4.914, 9.129, 23.073], [0.675, 9.151, 19.392], [0.914, 9.127, 21.498], [4.636, 9.202, 17.727], [8.588, 3.878, 18.229], [7.31, 2.135, 17.938], [0.958, 3.885, 23.448], [7.321, 7.34, 19.682], [6.834, 5.298, 17.677], [9.844, 2.288, 17.822], [3.442, 9.13, 21.685], [8.84, 4.076, 16.083], [2.081, 7.422, 19.751], [3.266, 7.498, 17.911], [8.694, 2.135, 21.686], [0.958, 0.384, 23.448], [7.58, 7.384, 21.976], [0.951, 5.798, 13.873], [3.766, 7.382, 23.5], [10.165, 9.133, 23.085], [5.897, 5.616, 19.493], [8.693, 9.136, 21.698], [3.439, 5.632, 21.684], [8.568, 0.435, 17.911], [0.921, 2.133, 21.492], [4.715, 4.014, 19.298], [7.288, 0.339, 19.799], [0.913, 5.636, 21.496], [3.445, 2.131, 21.691], [6.208, 3.888, 23.448], [5.877, 2.144, 19.331], [3.767, 0.38, 23.504], [6.023, 9.135, 19.309], [10.008, 0.349, 19.425], [4.484, 2.07, 17.736], [3.724, 3.821, 13.869], [7.581, 0.385, 21.981], [10.058, 7.475, 19.561], [8.692, 5.635, 21.695], [6.206, 7.378, 23.444], [8.731, 7.508, 17.91], [7.578, 3.885, 21.976], [3.419, 0.378, 18.124], [4.913, 2.132, 23.08], [6.752, 9.128, 14.212], [6.167, 2.138, 21.497], [9.643, 5.634, 18.053], [0.957, 7.384, 23.457], [6.168, 9.128, 21.491], [2.329, 3.882, 21.975], [2.33, 0.381, 21.977], [4.927, 8.822, 15.337], [3.415, 0.074, 15.857], [4.8, 4.565, 12.232], [2.128, 2.172, 12.208], [8.012, 10.407, 14.56], [1.99, 3.488, 15.931], [10.043, 3.867, 19.715], [9.497, 3.386, 10.458], [2.224, 5.672, 17.82], [2.052, 9.224, 17.868], [5.177, 6.99, 16.55], [4.874, 8.833, 12.838], [1.084, 0.897, 14.77], [2.996, 1.954, 14.606], [10.337, 2.396, 15.719], [2.751, 5.462, 14.96], [1.951, 1.891, 17.881], [1.318, 9.483, 15.783]]}, "structure_after_r2SCAN": {"cell_angstrom": [10.5, 10.5, 29.0], "elements": "Si O O O O O O Si O Si O O Si O Si Si O O O O O O O Si O Si Si Si O Si O O Si O Si O O O Si Si O O O O O O Si Si O O O O O O Si Si O O O O O Si Si O O O O Si O Si O Si Hf O O Hf O O Hf Hf Hf O O Hf O O Hf O O O O O O Hf Hf O O Hf O O O O O O O O Hf O O Hf O O Hf Hf O O Hf O O O O O O Hf O Hf O O O Hf O O O Hf Hf Hf Hf O O O O O Hf Hf Gd O Gd O Li O O Li O O O O O Gd Gd Gd O Gd", "tags": "111010101010111010011001010101100011111010010110000111001101001101000001211112221112221121212212111211121112221221221211222121111212212121212222111111111111111111", "positions_angstrom": [[8.412, 5.082, 14.956], [2.499, 10.198, 11.304], [4.668, 3.941, 16.174], [4.388, 4.452, 6.376], [2.496, 7.797, 12.196], [7.135, 4.186, 6.308], [0.306, 4.033, 11.915], [8.097, 5.47, 6.684], [6.339, 2.844, 12.396], [2.338, 1.19, 6.12], [6.299, 1.365, 10.11], [5.652, 2.505, 7.753], [5.848, 7.523, 9.934], [7.071, 6.476, 10.173], [10.37, 5.414, 12.734], [0.326, 8.301, 8.745], [8.18, 8.371, 12.141], [5.387, 7.601, 8.353], [7.51, 8.94, 7.286], [6.998, 0.228, 12.376], [2.876, 7.43, 15.654], [2.685, 3.723, 8.088], [7.8, 0.941, 7.877], [1.701, 3.471, 11.285], [9.202, 10.196, 5.731], [6.149, 1.44, 11.728], [0.176, 9.542, 6.062], [5.886, 4.983, 16.113], [9.549, 5.746, 5.983], [3.17, 1.116, 11.288], [10.052, 6.518, 11.596], [5.148, 8.707, 6.091], [6.307, 1.23, 8.525], [0.181, 9.492, 7.677], [1.678, 8.844, 11.28], [8.677, 6.462, 15.767], [9.516, 8.274, 9.717], [4.61, 6.871, 10.841], [7.392, 5.048, 9.433], [5.132, 10.328, 6.348], [8.969, 5.05, 13.45], [1.743, 5.409, 6.148], [5.978, 4.854, 8.589], [4.369, 6.369, 13.407], [0.517, 6.892, 7.955], [3.412, 1.715, 9.809], [4.077, 7.473, 12.268], [0.481, 6.482, 6.381], [0.49, 7.967, 5.595], [2.345, 2.781, 5.662], [3.814, 0.568, 5.802], [6.243, 8.879, 10.704], [1.607, 8.433, 9.722], [2.952, 4.396, 11.062], [2.765, 4.144, 6.518], [6.256, 7.944, 7.023], [7.86, 3.926, 10.4], [6.771, 4.938, 14.76], [8.501, 5.274, 8.259], [4.54, 1.071, 12.123], [6.557, 0.323, 5.685], [7.849, 10.387, 6.616], [6.666, 9.092, 12.395], [0.2, 9.001, 11.92], [1.267, 0.123, 5.49], [1.071, 2.777, 9.872], [5.297, 0.058, 7.973], [2.272, 2.344, 8.833], [1.971, 1.234, 7.703], [5.749, 4.013, 7.199], [7.004, 6.656, 6.404], [9.49, 8.021, 11.332], [10.421, 1.716, 22.734], [5.093, -0.046, 19.307], [7.535, 3.505, 19.523], [0.924, 5.238, 19.048], [10.248, 8.641, 17.237], [4.023, 3.464, 23.16], [2.581, 6.963, 21.638], [5.172, 5.213, 22.726], [3.352, 3.235, 17.601], [7.637, 8.803, 17.492], [4.995, 6.828, 19.083], [10.419, 5.215, 22.742], [6.421, 5.214, 21.141], [6.463, -0.038, 23.108], [0.899, 1.712, 19.099], [2.282, 3.428, 19.414], [9.271, 6.966, 23.169], [9.336, 0.198, 15.647], [9.275, -0.028, 23.168], [2.318, -0.053, 19.574], [9.272, 3.464, 23.164], [5.17, 8.71, 22.732], [0.907, 8.756, 19.095], [1.171, 8.708, 21.157], [4.86, 8.753, 17.491], [8.818, 3.476, 17.871], [7.572, 1.704, 17.599], [1.214, 3.466, 23.106], [7.582, 6.911, 19.343], [6.992, 4.795, 17.347], [10.095, 1.914, 17.457], [3.699, 8.712, 21.344], [8.966, 3.736, 15.729], [2.312, 7.005, 19.456], [3.475, 7.111, 17.696], [8.95, 1.716, 21.344], [1.215, -0.035, 23.107], [7.836, 6.965, 21.635], [0.988, 5.736, 13.813], [4.023, 6.963, 23.159], [10.422, 8.714, 22.744], [6.128, 5.207, 19.17], [8.949, 8.717, 21.357], [3.695, 5.213, 21.343], [8.843, 0.028, 17.574], [1.178, 1.714, 21.151], [4.954, 3.621, 19.002], [7.56, -0.059, 19.483], [1.169, 5.218, 21.155], [3.702, 1.712, 21.35], [6.464, 3.47, 23.107], [6.15, 1.727, 19.007], [4.024, -0.039, 23.163], [6.274, 8.736, 19.008], [10.263, -0.034, 19.077], [4.732, 1.654, 17.492], [3.797, 3.696, 13.63], [7.837, -0.034, 21.64], [10.317, 7.054, 19.26], [8.948, 5.216, 21.354], [6.463, 6.96, 23.103], [8.96, 7.121, 17.649], [7.834, 3.466, 21.635], [3.666, -0.037, 17.847], [5.17, 1.713, 22.739], [6.84, 8.913, 14.081], [6.424, 1.72, 21.156], [9.876, 5.238, 17.724], [1.213, 6.965, 23.116], [6.424, 8.709, 21.15], [2.585, 3.463, 21.634], [2.586, -0.038, 21.636], [5.055, 8.387, 15.16], [3.657, -0.302, 15.683], [4.964, 4.51, 12.097], [2.146, 2.097, 12.12], [8.302, 10.001, 14.271], [2.118, 3.152, 15.726], [10.284, 3.464, 19.36], [9.563, 3.382, 10.384], [2.494, 5.262, 17.523], [2.276, 8.858, 17.625], [5.139, 6.4, 16.371], [4.907, 8.786, 12.728], [1.442, 0.612, 14.477], [3.349, 1.712, 14.461], [10.564, 2.071, 15.305], [2.809, 5.221, 14.868], [2.22, 1.48, 17.601], [1.464, 9.162, 15.511]]}, "run_times": ["melt and quench of 2 cells with the learned potential PET-MAD, 64 runs (162 atoms): 2,185 to 7,418 s each on 4 vCPUs (AMD EPYC, Intel Xeon).", "r²SCAN relaxation in VASP, 126 runs (162 atoms): 1,263 to 5,955 s each on 16 vCPUs (AMD EPYC, Intel Xeon).", "HSE06 single point in VASP, 4 runs (162 atoms): 1,555 to 2,656 s each on 16 vCPUs (AMD EPYC)."]}